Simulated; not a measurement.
{"formula": "Eu2TeBr2", "space_group": "R-3m", "property": "electric field gradients and quadrupole couplings", "method": {"name": "r²SCAN+rVV10", "program": "dft", "known_error": "In our tests on 74 crystals, none a known magnet or with a U, 83 quadrupole couplings lay typically 10% from the measured ones, but small ones can be far off, and in four salts with nearly degenerate d orbitals Fe's Mössbauer splittings were mostly 1.6 to 3 times too large."}, "notes": ["The gradients are for atoms at rest. Vzz is the tensor's principal value of largest size. A coupling is the size of eQVzz/h, for the isotope's tabulated quadrupole moment Q (Stone, IAEA, INDC(NDS)-0833, 2021).", "Spin–orbit coupling is left out, which can move the gradients at and beside Eu and Te. In our tests it moved some heavy elements' by next to nothing, and Bi's in Bi₂Se₃ by over half.", "We haven't compared a gradient at Eu with measurement, so the known error doesn't cover it.", "The gradients are those of the magnetic state, whose order, uneven filling of the orbitals or slight distortion can give a site a gradient or an asymmetry that the structure's symmetry forbids. Where it makes a site's atoms differ, the largest is given. An NQR line leaves out the hyperfine field of that order, which would split it.", "The remaining notes are on the crystal's structure and ground state.", "r²SCAN can make the volume of a compound of divalent Eu 5% too small.", "r²SCAN puts europium's filled 4f states too high, so the real gap may be much wider than r²SCAN's.", "The ground state's two gaps alone don't show whether spin–orbit coupling has inverted the bands.", "With spin–orbit coupling a gap in r²SCAN+rVV10 is usually too narrow, unless the bands are inverted, so it needn't be nearer the real one than the gap without.", "r²SCAN+rVV10 can choose the wrong magnetic order, or give one to a crystal that really has none."], "caution": "The crystal's structure or ground state is in some doubt; see the notes after the results.", "structure": {"cell": {"a": 4.531, "c": 29.632}, "sites": [["Eu", "6c", 0, 0, 0.3987], ["Te", "3a", 0, 0, 0], ["Br", "6c", 0, 0, 0.2168]], "relaxed_in": "r²SCAN+rVV10", "starting_structure": "a calculated one from the Alexandria database"}, "values": {"sites": {"Eu": {"Vzz_1e21_V_per_m2": 3.03, "asymmetry": 0.0, "isotope": "151Eu", "quadrupole_coupling_size_MHz": 66.2, "highest_NQR_line_MHz": 19.9}, "Te": {"Vzz_1e21_V_per_m2": 0.94, "asymmetry": 0.0}, "Br": {"Vzz_1e21_V_per_m2": -3.32, "asymmetry": 0.0, "Vzz_axis": "along c", "isotope": "79Br", "quadrupole_coupling_size_MHz": 24.8, "highest_NQR_line_MHz": 12.4}}}, "ground_state": {"method": "r²SCAN+rVV10", "program": "dft", "energy_above_hull_meV_per_atom": 47, "magnetic_order": "ferromagnetic", "kind_of_order_is_decided_in_this_method": false}, "notes_on_the_results": {"notes": ["By Löwdin's projections, Br's p orbital along the axis of Vzz holds 1.81 electrons, and the two across it 1.78 each on average. These counts move charge from anions to cations, so they compare only between sites with like neighbours, and to about 0.03 electron. In our tests an imbalance of under 0.2 electron followed the gradient poorly.", "The remaining notes are on the crystal's structure and ground state.", "The magnetic order is undecided, since the lowest states are too close to rank with confidence.", "The gap depends on the order: in r²SCAN+rVV10 and on the same k-points, another state, with opposed spins and no net moment, has a gap that is 0.07 eV wider."]}, "run_times": {"this_property": ["r²SCAN+rVV10 single point with electric field gradients (5 atoms, 256 k-points, spin-polarised): 52 s on 4 vCPUs (Intel Xeon).", "r²SCAN+rVV10 single point (5 atoms, 256 k-points, spin-polarised): 56 s on 4 vCPUs (Intel Xeon).", "Together these used 7.2 vCPU-minutes."]}}